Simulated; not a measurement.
{"formula": "Fr3(HSeO4)(SeO4)", "space_group": "Cm", "property": "spin–orbit splittings at the band edges", "method": {"name": "r²SCAN with spin–orbit coupling", "program": "dft", "known_error": "In our tests on 11 semiconductors with no atom heavier than tellurium, r²SCAN's split-off energies were typically 5% under the measured ones (in Carrier and Wei, arXiv:cond-mat/0403409), while its gaps are usually too narrow, and its spin splittings have had only one test against measurement (Sakano et al., arXiv:1205.3005)."}, "notes": ["The bands, and so the gap, were made self-consistent with spin–orbit coupling, with no atom moved.", "Coordinates of k are in the reciprocal axes of the conventional cell.", "The remaining notes are on the crystal's structure and ground state.", "Nearly all the compounds of Fr from which the hull is built are copies of like elements' compounds, so a missing competing phase is likelier than usual.", "The gap in r²SCAN is typically 20 to 30% too narrow, by our tests."], "structure": {"cell": {"a": 11.146, "b": 6.535, "c": 8.562, "beta": 111.97}, "sites": [["Fr", "2a", 0, 0, 0], ["Fr", "2a", 0.1974, 0, 0.6006], ["Fr", "2a", 0.3958, 0, 0.2205], ["H", "2a", 0.6746, 0, 0.611], ["Se", "2a", 0.6278, 0, 0.8487], ["Se", "2a", 0.7688, 0, 0.3757], ["O", "2a", 0.4893, 0, 0.8709], ["O", "2a", 0.5875, 0, 0.6311], ["O", "2a", 0.7993, 0, 0.5833], ["O", "2a", 0.9059, 0, 0.3461], ["O", "4b", 0.1836, 0.293, 0.296], ["O", "4b", 0.2121, 0.2918, 0.9162]], "relaxed_in": "r²SCAN", "starting_structure": "a guess, made by putting other elements into another crystal's structure, with its cell estimated from like compounds, by learned potentials and a fit to DFT's volumes"}, "values": {"r²SCAN_gap_without_the_coupling_eV": 4.28, "r²SCAN_gap_with_the_coupling_eV": 4.26, "valence_top_at": "near k = (0, 0.54, 0)", "conduction_bottom_at": "Γ", "valence_spin_splitting_meV": 7, "conduction_spin_splitting_meV": 0, "conduction_spin_splitting_coefficient_α_eV_Å": "under 0.05"}, "ground_state": {"method": "r²SCAN", "program": "dft", "energy_above_hull_meV_per_atom": 0, "magnetic_order": "none"}, "notes_on_the_results": {"notes": ["Without the coupling, neither edge is a threefold level that lies clear of the other bands, so no split-off energy is given.", "Spins at the valence edge: the band's two branches lie 6.9 meV apart. The edge is a valley away from the k-points at which time reversal makes them meet, so it has no linear coefficient. Of such points the band comes nearest to the edge at the zone-boundary point k = (0.5, 0.5, 0), 5.0 meV lower, near which its branches part by 2αk, with α of 0.07 eV Å roughly along [0 3 1], under 0.05 roughly along [0 1 −2], and next to nothing at right angles to both.", "Spins at the conduction edge: the band's two branches lie within 1 meV of each other. Near Γ they have no splitting that is linear in k, or one with a coefficient under 0.05 eV Å. The fit gives about 0.013, which is too small to be resolved here."]}, "run_times": {"this_property": ["r²SCAN+SOC single point with band energies (14 atoms, 30 k-points, with a search for the band edges over many further k-points): 6.2 min on 16 vCPUs (Intel Xeon)."]}}